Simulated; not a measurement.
{"property": "hyperfine couplings of a paramagnetic defect, as ESR and ENDOR would see them", "host": "α-Al₂O₃", "formula": "Al2O3", "defect": "Ge on a site of Al", "symbol": "Ge_Al", "charge": -2, "spin_S": "1/2", "method": "Every coupling is calculated by DFT, and not measured, in the plane-wave PAW program VASP 6.6.1 (a patched build), with the tensors as in Szász, Hornos, Marsman and Gali (Phys. Rev. B 88, 075202). Each is under its method's name: the screened hybrid HSE06; DD-PBE0, an unscreened hybrid with a share of 1/ε∞ = 0.322 of exact exchange (with ε∞ from r²SCAN in our DFT code); the meta-GGA r²SCAN; or the GGA PBEsol. With less exact exchange a trapped carrier tends to spread further. The cell has 190 sites, on r²SCAN's lattice from our DFT code, with the Γ point alone, a cutoff of 400 eV and the PAW files Al_GW, Ge_d_GW and O. The starting structure and the spin came from an earlier search over sites, shapes and spins, in r²SCAN and HSE06 in our DFT code. HSE06 relaxed it at that spin, aiming at forces under 0.05 eV/Å. Each method was then made self-consistent at that one structure and spin, from HSE06's orbitals. The contact term includes VASP's perturbative term for the core's polarisation at O, which VASP finds with a GGA's potential in every method. It leaves out the frozen core's polarisation at Al and Ge. The calculation is scalar-relativistic, with no spin–orbit coupling, and so has no g shift and no orbital term. It has no vibrations either. Nuclear spins, moments and abundances are from EasySpin's table, after Stone (IAEA INDC(NDS)-0658 and 0650).", "lab_check": "For nuclei other than transition-metal guests' own, the method passed its check against 73 measured couplings of 45 centres: HSE06's median error in a coupling's size was 7%, with 65 within 30%. DD-PBE0's was 7%, r²SCAN's 10% and PBEsol's 19%. HSE06's median error in 16 measured quadrupole couplings' sizes was 8%, and 58 of 71 centres had the point group of their source's model. Signs weren't checked, and many of the measured values were read from abstracts or from others' tables. Another 8 measured centres have no finished calculation.", "known_error": "In tests in HSE06 on a few centres, the largest coupling of the atom with the most spin changed by up to 7% in a cell twice as large (5 centres, in SiC, AlN, Si₃N₄ and HfO₂), by up to 3% with a higher cutoff and finer grids (9 centres), and by under 1% when relaxed further (10). In the first two of those tests, weaker couplings changed by up to 11% and 6%. All of those were at the Γ point. For five more centres in smaller cells of InGaZnO₄, In₂O₃ and ZnO, three of them at a mean-value point, the higher cutoff and finer grids changed none by over 4%. In narrower gaps the spin reaches further, and the errors are larger: for Se⁺ in Si, in PBEsol, 512 sites on a mesh changed the nearest Si's coupling by about 20%, and a weaker one by over a factor of two. Each PAW file was tested on a few small radicals or free ions, against all-electron X2C in PySCF in the same functional, with the coupling's operator by our own code. Each isotope below has VASP's error in a for the worst test with s-like spin, and for the worst with pure p or d spin, whose a comes from polarisation alone, where there was such a test. Those errors are percentages of the all-electron HSE06 value, and a positive one lies on the side away from zero. With p or d spin, much of r²SCAN's and PBEsol's difference from HSE06 in a is this error in the core's treatment, so b and the atoms' spins compare the functionals more fairly. The field gradients weren't tested in that way. Quadrupole couplings of B, Zn, Ga, Ge and In may be somewhat off. Searching 61 defects again, with three times the random moves, found a lower state at 7 of their 183 stable charges (4%).", "definitions": "Couplings are for H = S·A·I, with the state's whole spin S, and include the sign of the isotope's magnetic moment. The isotropic part a is the contact term. The axial part b is half of the dipolar principal value of largest size, so an axial tensor has a + 2b along its axis and a − b across it. At g = 2, 28.0 MHz splits a line by 1 mT. Vzz is the electric field gradient's principal value of largest size, and η is |Vxx − Vyy|/|Vzz|. In the methods other than HSE06, b and Vzz are from the principal values whose axes lie nearest to HSE06's. An atom's spin is the net spin, in electrons, of all the space that is nearer to it than to any other atom, so a vacancy's is shared among its neighbours. The parts by angular momentum are those within its PAW sphere, which misses much of a diffuse orbital and can take in some of a neighbour's. Places are in Å from the defect's middle. They and the axes are in the Cartesian frame of the primitive cell below. A small v is a vacancy.", "notes": ["In the search this charge was never the lowest, at any Fermi level in the gap, so it would be seen only out of equilibrium, as after light or irradiation.", "The quadrupole coupling of Al may be somewhat too small, through its PAW file."], "structure_in_HSE06": {"in_words": "One Ge lies 0.75 Å from a 6-fold site of Al, with 3 O at 2.05 Å.", "atoms_as_element_x_y_z_spin": ["Ge 0.00 0.00 0.00 0.55", "O 2.04 -0.12 0.11 0.02", "O -1.12 -1.71 0.11 0.02", "O -0.92 1.83 0.11 0.02"]}, "spin_on_all_atoms_by_element": {"HSE06": {"Al": 0.08, "Ge": 0.55, "O": 0.37}, "DD-PBE0": {"Al": 0.08, "Ge": 0.56, "O": 0.36}, "r²SCAN": {"Al": 0.08, "Ge": 0.55, "O": 0.37}, "PBEsol": {"Al": 0.09, "Ge": 0.52, "O": 0.39}}, "isotopes": {"⁷³Ge": {"I": "9/2", "γ/2π_MHz/T": -1.49, "Q_barn": -0.19, "natural_abundance_percent": 7.73, "tests_on_radicals": {"with s-like spin": {"all_electron_a_in_HSE06_MHz": -209, "VASP's_error_percent": {"HSE06": -3, "r²SCAN": -4, "PBEsol": 0}}, "with pure p spin": {"all_electron_a_in_HSE06_MHz": -60.2, "VASP's_error_percent": {"HSE06": -12, "r²SCAN": -18, "PBEsol": 1}}, "VASP's_error_in_b_in_HSE06_percent": -1}}, "¹⁷O": {"I": "5/2", "γ/2π_MHz/T": -5.774, "Q_barn": -0.0256, "natural_abundance_percent": 0.038, "tests_on_radicals": {"with s-like spin": {"all_electron_a_in_HSE06_MHz": -275, "VASP's_error_percent": {"HSE06": 3, "r²SCAN": 15, "PBEsol": 6}}, "with pure p spin": {"all_electron_a_in_HSE06_MHz": -58.8, "VASP's_error_percent": {"HSE06": 5, "r²SCAN": 69, "PBEsol": 19}}, "VASP's_error_in_b_in_HSE06_percent": 2}}, "²⁷Al": {"I": "5/2", "γ/2π_MHz/T": 11.103, "Q_barn": 0.1466, "natural_abundance_percent": 100.0, "tests_on_radicals": {"with s-like spin": {"all_electron_a_in_HSE06_MHz": 640, "VASP's_error_percent": {"HSE06": -1, "r²SCAN": -5, "PBEsol": 0}}, "with pure p spin": {"all_electron_a_in_HSE06_MHz": -118, "VASP's_error_percent": {"HSE06": 4, "r²SCAN": 11, "PBEsol": -4}}, "VASP's_error_in_b_in_HSE06_percent": 0}}}, "about_the_shells": "No symmetry was imposed on the runs. The approximate point group has those of the crystal's operations that keep the nearby atoms within 0.07 Å (0.2 Å in a flexible network, if its bonds match), and the main spins and their couplings within 15%, in HSE06 or on a mesh if one was run. Spins and tensors are averaged over it, since the supercell and its k-point often have less symmetry than the defect. Where they split like nuclei by more than that, the group found is too low. A shell is the nuclei of one element that lie about as far from the defect's middle and whose principal values match within about 5% of the largest, by symmetry or by chance. Its values are their mean, and its place, neighbours and axis are those of one of them. Only the defect's own atoms, those with the most spin and the most strongly coupled are given, and none that lies nearly as close to the defect's image in the next cell. The values are for one frozen structure, whose spin can be gathered on fewer atoms than ESR finds. A real centre that hops or tunnels between like distortions shows their average, and one on another of the host's sites may differ.", "approximate_point_group": "C3", "shells": [{"nucleus": "⁷³Ge", "count": 1, "role": "the defect's own and the one with the most spin in HSE06", "place_Å": "0.00 0.00 0.00", "neighbours": "3 O at 2.05 Å", "spin_on_each_atom": {"HSE06": 0.553, "DD-PBE0": 0.558, "r²SCAN": 0.553, "PBEsol": 0.515}, "spin_in_its_sphere_in_HSE06": {"s": 0.005, "p": 0.391, "d": 0.004}, "isotropic_a_MHz": {"DD-PBE0": 42.8, "r²SCAN": 44.0, "PBEsol": -3.33}, "axial_b_MHz": {"HSE06": -43.7, "DD-PBE0": -44.3, "r²SCAN": -44.5, "PBEsol": -40.8}, "principal_values_in_HSE06_MHz": [78.7, 78.7, -52.4], "axis_of_b_in_HSE06": "0.00 0.00 1.00", "quadrupole_coupling_eQVzz/h_MHz": {"HSE06": 155, "DD-PBE0": 159, "r²SCAN": 154, "PBEsol": 136}, "η_in_HSE06": 0.0}, {"nucleus": "¹⁷O", "count": 3, "place_Å": "0.96 1.46 2.27", "from_the_nearest_atom_with_the_most_spin_Å": 2.86, "neighbours": "4 Al at 1.87 to 1.99 Å", "spin_on_each_atom": {"HSE06": 0.052, "DD-PBE0": 0.052, "r²SCAN": 0.053, "PBEsol": 0.054}, "spin_in_its_sphere_in_HSE06": {"s": 0.006, "p": 0.024}, "isotropic_a_MHz": {"HSE06": -55.9, "DD-PBE0": -55.0, "r²SCAN": -59.0, "PBEsol": -63.5}, "core's_part_of_a_in_HSE06_MHz": 3.4, "axial_b_MHz": {"HSE06": -5.44, "DD-PBE0": -5.49, "r²SCAN": -5.71, "PBEsol": -5.25}, "principal_values_in_HSE06_MHz": [-66.8, -50.5, -50.5], "axis_of_b_in_HSE06": "0.43 0.73 0.53", "quadrupole_coupling_eQVzz/h_MHz": {"HSE06": 2.44, "DD-PBE0": 2.46, "r²SCAN": 2.35, "PBEsol": 2.24}, "η_in_HSE06": 0.38}, {"nucleus": "²⁷Al", "count": 1, "place_Å": "0.00 0.00 2.94", "from_the_nearest_atom_with_the_most_spin_Å": 2.94, "neighbours": "6 O at 1.87 to 2.06 Å", "spin_on_each_atom": {"HSE06": 0.063, "DD-PBE0": 0.063, "r²SCAN": 0.064, "PBEsol": 0.065}, "spin_in_its_sphere_in_HSE06": {"s": 0.004, "p": 0.008, "d": 0.006}, "isotropic_a_MHz": {"HSE06": 39.6, "DD-PBE0": 34.6, "r²SCAN": 42.4, "PBEsol": 67.2}, "axial_b_MHz": {"HSE06": 5.27, "DD-PBE0": 5.21, "r²SCAN": 5.33, "PBEsol": 5.33}, "principal_values_in_HSE06_MHz": [50.1, 34.3, 34.3], "axis_of_b_in_HSE06": "0.00 0.00 1.00", "quadrupole_coupling_eQVzz/h_MHz": {"HSE06": 4.09, "DD-PBE0": 4.18, "r²SCAN": 3.82, "PBEsol": 3.79}, "η_in_HSE06": 0.0}, {"nucleus": "¹⁷O", "count": 3, "place_Å": "-1.58 -0.03 -2.23", "from_the_nearest_atom_with_the_most_spin_Å": 2.73, "neighbours": "3 Al at 1.78 to 1.86 Å", "spin_on_each_atom": {"HSE06": 0.042, "DD-PBE0": 0.042, "r²SCAN": 0.043, "PBEsol": 0.042}, "spin_in_its_sphere_in_HSE06": {"s": 0.004, "p": 0.02}, "isotropic_a_MHz": {"HSE06": -34.0, "DD-PBE0": -34.7, "r²SCAN": -36.1, "PBEsol": -30.9}, "core's_part_of_a_in_HSE06_MHz": 3.09, "axial_b_MHz": {"HSE06": -4.59, "DD-PBE0": -4.64, "r²SCAN": -4.92, "PBEsol": -4.53}, "principal_values_in_HSE06_MHz": [-43.2, -29.4, -29.4], "axis_of_b_in_HSE06": "0.63 0.09 0.78", "quadrupole_coupling_eQVzz/h_MHz": {"HSE06": 3.36, "DD-PBE0": 3.39, "r²SCAN": 3.22, "PBEsol": 3.08}, "η_in_HSE06": 0.58}, {"nucleus": "¹⁷O", "count": 3, "place_Å": "-0.92 1.83 0.11", "from_the_nearest_atom_with_the_most_spin_Å": 2.05, "neighbours": "3 Al at 1.80 to 1.88 Å and 1 Ge at 2.05 Å", "spin_on_each_atom": {"HSE06": 0.023, "DD-PBE0": 0.022, "r²SCAN": 0.022, "PBEsol": 0.025}, "spin_in_its_sphere_in_HSE06": {"s": -0.001, "p": 0.007}, "isotropic_a_MHz": {"HSE06": 8.92, "DD-PBE0": 9.36, "r²SCAN": 7.25, "PBEsol": 6.35}, "core's_part_of_a_in_HSE06_MHz": 1.49, "axial_b_MHz": {"HSE06": -3.5, "DD-PBE0": -3.53, "r²SCAN": -3.48, "PBEsol": -3.34}, "principal_values_in_HSE06_MHz": [13.5, 11.4, 1.92], "axis_of_b_in_HSE06": "0.01 0.03 1.00", "quadrupole_coupling_eQVzz/h_MHz": {"HSE06": -2.45, "DD-PBE0": -2.49, "r²SCAN": -2.3, "PBEsol": -2.22}, "η_in_HSE06": 0.84}, {"nucleus": "²⁷Al", "count": 3, "place_Å": "-2.38 1.38 3.59", "from_the_nearest_atom_with_the_most_spin_Å": 4.52, "neighbours": "6 O at 1.84 to 2.00 Å", "spin_on_each_atom": {"HSE06": 0.002, "DD-PBE0": 0.002, "r²SCAN": 0.002, "PBEsol": 0.003}, "spin_in_its_sphere_in_HSE06": {"s": 0.001, "p": 0.001}, "isotropic_a_MHz": {"HSE06": 6.07, "DD-PBE0": 5.38, "r²SCAN": 6.74, "PBEsol": 10.6}, "axial_b_MHz": {"HSE06": 0.57, "DD-PBE0": 0.56, "r²SCAN": 0.59, "PBEsol": 0.64}, "principal_values_in_HSE06_MHz": [7.22, 5.61, 5.38], "axis_of_b_in_HSE06": "-0.23 0.75 0.62", "quadrupole_coupling_eQVzz/h_MHz": {"HSE06": 2.46, "DD-PBE0": 2.49, "r²SCAN": 2.33, "PBEsol": 2.34}, "η_in_HSE06": 0.24}, {"nucleus": "²⁷Al", "count": 1, "place_Å": "0.00 0.00 -3.21", "from_the_nearest_atom_with_the_most_spin_Å": 3.21, "neighbours": "6 O at 1.86 to 1.97 Å", "spin_on_each_atom": {"HSE06": 0.0, "DD-PBE0": 0.0, "r²SCAN": 0.0, "PBEsol": 0.001}, "spin_in_its_sphere_in_HSE06": {"p": -0.001}, "isotropic_a_MHz": {"HSE06": -3.71, "DD-PBE0": -3.76, "r²SCAN": -3.93, "PBEsol": -3.14}, "axial_b_MHz": {"HSE06": 0.55, "DD-PBE0": 0.55, "r²SCAN": 0.52, "PBEsol": 0.56}, "principal_values_in_HSE06_MHz": [-4.26, -4.26, -2.61], "axis_of_b_in_HSE06": "0.00 0.00 1.00", "quadrupole_coupling_eQVzz/h_MHz": {"HSE06": 2.63, "DD-PBE0": 2.66, "r²SCAN": 2.45, "PBEsol": 2.54}, "η_in_HSE06": 0.0}, {"nucleus": "²⁷Al", "count": 3, "place_Å": "-2.38 1.38 -2.95", "from_the_nearest_atom_with_the_most_spin_Å": 4.04, "neighbours": "6 O at 1.78 to 2.00 Å", "spin_on_each_atom": {"HSE06": 0.001, "DD-PBE0": 0.001, "r²SCAN": 0.001, "PBEsol": 0.001}, "spin_in_its_sphere_in_HSE06": {"p": 0.001}, "isotropic_a_MHz": {"HSE06": 2.84, "DD-PBE0": 2.66, "r²SCAN": 2.84, "PBEsol": 2.88}, "axial_b_MHz": {"HSE06": 0.36, "DD-PBE0": 0.36, "r²SCAN": 0.37, "PBEsol": 0.38}, "principal_values_in_HSE06_MHz": [3.57, 2.7, 2.26], "axis_of_b_in_HSE06": "-0.40 0.86 -0.33", "quadrupole_coupling_eQVzz/h_MHz": {"HSE06": -6.47, "DD-PBE0": -6.53, "r²SCAN": -6.23, "PBEsol": -6.22}, "η_in_HSE06": 0.49}], "agreement_between_methods": {"about": "Each is against HSE06. The overlap is 1 − Σ|s − s′|/Σ(|s| + |s′|) over all atoms, and is 1 where their spins are the same. The counts and the mean are over the shells above that have a principal value of 5 MHz or more in HSE06, and the mean is of the changes' sizes, in the principal value whose axis lies nearest to that of HSE06's largest.", "DD-PBE0": {"overlap_of_the_atoms'_spins": 0.99, "shells_with_the_same_sign_of_a": "6 of 6", "same_strongest_shell": true, "mean_change_in_the_largest_principal_value_percent": 6}, "r²SCAN": {"overlap_of_the_atoms'_spins": 0.99, "shells_with_the_same_sign_of_a": "6 of 6", "same_strongest_shell": true, "mean_change_in_the_largest_principal_value_percent": 9}, "PBEsol": {"overlap_of_the_atoms'_spins": 0.96, "shells_with_the_same_sign_of_a": "5 of 6", "same_strongest_shell": true, "mean_change_in_the_largest_principal_value_percent": 36}}, "host_crystal": {"space_group": "R-3c", "primitive_cell_Å": ["-4.7596 0.0000 0.0000", "2.3798 -4.1219 0.0000", "-2.3798 1.3740 4.3321"], "supercell_matrix": [[-2, -3, -1], [0, 2, -1], [3, 0, -1]], "nearest_image_Å": 12.7}, "run_times": ["a rough start in PBEsol or PBEsol+U, an HSE06 relaxation, and the couplings in HSE06 and then in the three other methods, in VASP (190 atoms): 4,327 s on 16 vCPUs (AMD EPYC)."]}